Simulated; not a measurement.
{"step": "Si2H6* → 2 SiH3*", "face": "tetragonal WSi₂(112)", "about": "Part of a network of reactions for the thermal atomic layer deposition of WSi2 on itself. The slab was cut from the crystal at rev-vdW-DF2's lattice (a = 3.226, c = 7.858 Å), and is 8.4 Å thick, with its lowest 57% of atoms held and Si outermost. In rev-vdW-DF2 it had the lowest surface energy of 19 endings of 9 low-index faces that aren't polar, each in its smallest cell, at chemical potentials midway between those of the film's equilibria with its two neighbouring solids. In rev-vdW-DF2's tests of this slab with Cl, CO and an adatom, a finer k-mesh than the energies' moved an energy of adsorption by up to 0.005 eV (0.3%), a wider cell (where the site was the same) by 0.04 eV (2.4%), and more held layers by 0.09 eV (5.5%), where the percentages are of those energies' mean size. Its outer atoms shift off their symmetric places, in patterns that lie within 0.02 eV a cell of one another. The film is taken to be this form of the crystal, though it may grow in another, or be amorphous.", "method": "Plane-wave PAW DFT in our DFT code. rev-vdW-DF2 made the structures and vibrations, from starts that learned potentials proposed, and r²SCAN+rVV10, optB88-vdW and RPBE are single points on those structures. optB88-vdW is close kin to rev-vdW-DF2, so their agreement shows little, and RPBE has no dispersion, so it binds large fragments too weakly. A star marks what is adsorbed. Each fragment is alone in its cell on a clean face, where a film that grows is crowded and rough. Energies are electronic, with no zero-point energy unless they say so. The slab is W24Si60, with its lowest 48 atoms held, in a cell of 1.24 nm² by 25 Å, with a dipole correction. Its k-mesh is 2×2 shifted for structures and 3×3 for energies, which are extrapolated from a Gaussian smearing of 0.2 eV. Each energy had a search for lower electronic states. rev-vdW-DF2's also tested for a magnet, and the other methods have spin only where it found one. Wavenumbers are with the slab held still, so by the reduced mass the stretch of a bond to one of its atoms is too low, by up to about half where that atom is much the lighter. Reactants and products are each at their lowest found, and apart, from runs that aren't among those timed here. For a metal complex that any cycle doses, a whole silane, H2, O2, O3 and N2O, that is only among the forms in which it lands from the gas. Free molecules and solids were relaxed in rev-vdW-DF2 too, in cells and meshes of their own, and each method has one cutoff for them and the slab. Atoms count as bonded within 1.22 times the sum of their covalent radii plus 0.1 Å, and hollows of different stacking aren't told apart.", "search": "The learned potential PET-MAD began 18 scans and 40 guesses with the bonds half made, and refined the lowest, which it also tried at 24 other places. Another learned potential climbed from 32 copies of the lowest tops. DFT tried 2 of the lowest paths, and a lower one may exist. Moves between sites and conformers are taken to be faster than the step. One calculator jumped between all these structures, which is the likely cause of any warning on its trajectory's energy.", "known_errors": ["Against 15 barriers of small molecules on Ru, Rh, Ir and NiAl, derived from measurements (three are those of functionals that match molecular beams, one of them RPBE), the mean absolute error was 0.41 eV (46% of the mean size) in rev-vdW-DF2, 0.50 (55%) in r²SCAN+rVV10, 0.35 (39%) in optB88-vdW and 0.16 (18%) in RPBE. On average rev-vdW-DF2 put the 7 from the gas 0.56 eV (77%) too low, the 5 splittings on the surface 0.29 eV (31%) too low and the 3 recombinations 0.28 eV (22%) too high. In rev-vdW-DF2, 29 differences between them of over 0.2 eV (0.87 on average) were 58% off, and 86% had the right sign. So rev-vdW-DF2 missed our pass mark (0.2 eV and 25%, with differences under 50% off and 85% right in sign). RPBE met it. Trends between faces are barely tested. No measured case had a halogen, a precursor or a large ligand, or was on Mo or a silicide.", "A random 162 steps were searched again on PET-MAD alone, about three times as hard and from another seed. In rev-vdW-DF2 its top was over 0.1 eV lower (about 14% of a typical barrier) in 24, and that much higher in 11. Only 10 of the lower ones were converged saddles that lead to the products, and those were at most 0.5 eV lower.", "As a test of the program alone, VASP made r²SCAN+rVV10 single points on the same structures for 1099 steps of smaller fragments without spin. Its barriers differed from our DFT code's by a mean 0.004 eV (0.6% of their mean size), and by at most 0.03."], "outcome": "The top is a saddle that was converged on DFT's forces, with a negative curvature along its mode. DFT relaxations from its two sides gave the structures before and after it. Those could stop at 0.05 eV/Å, so either may be a shelf and no true minimum.", "top_above_the_reactants_eV": {"rev-vdW-DF2": 0.55, "r²SCAN+rVV10": 0.49, "optB88-vdW": 0.66, "RPBE": 0.73, "range": "0.24 eV, 40% of their mean size (0.17 eV without RPBE)"}, "top_above_the_free_molecule_eV": {"rev-vdW-DF2": 0.16, "r²SCAN+rVV10": 0.11, "optB88-vdW": 0.19, "RPBE": 0.94, "range": "0.83 eV, 237% of their mean size (0.08 eV without RPBE)", "signs": "agree"}, "reaction_energy_eV": {"rev-vdW-DF2": -1.38, "r²SCAN+rVV10": -1.55, "optB88-vdW": -1.35, "RPBE": -1.43, "range": "0.20 eV, 14% of their mean size (0.20 eV without RPBE)", "signs": "agree"}, "rates": {"about": "By transition-state theory, at kT/h over the highest in free energy of the top and the two sides, with no tunnelling, diffusion or count of equivalent paths. Where two fragments meet, a constant is per site, and is to be multiplied by both coverages. The adsorbate's atoms vibrate harmonically on a rigid slab, with imaginary modes and those under 50 cm⁻¹ raised to that, which understates the entropy of what is loosely bound.", "°C": [200, 300, 400], "forward": {"rev-vdW-DF2_zero_point_change_to_the_top_eV": -0.03, "rev-vdW-DF2_prefactor_over_the_top_at_300_°C_per_s": "8.2e+11", "log10_rate_constant_per_s": {"rev-vdW-DF2": [6.4, 7.4, 8.1], "r²SCAN+rVV10": [7.0, 7.9, 8.5], "optB88-vdW": [5.3, 6.5, 7.3], "RPBE": [4.5, 5.8, 6.7], "range": [2.5, 2.1, 1.8], "range_without_RPBE": [1.7, 1.4, 1.2]}}, "backward": {"rev-vdW-DF2_zero_point_change_to_the_top_eV": -0.03, "rev-vdW-DF2_prefactor_over_the_top_at_300_°C_per_s": "1.2e+12", "log10_rate_constant_per_s": {"rev-vdW-DF2": [-8.1, -4.6, -2.1], "r²SCAN+rVV10": [-9.3, -5.6, -2.9], "optB88-vdW": [-9.0, -5.3, -2.7], "RPBE": [-10.6, -6.6, -3.8], "range": [2.5, 2.0, 1.7], "range_without_RPBE": [1.2, 1.0, 0.8]}}, "from_the_gas": {"about": "Of an ideal gas that is trapped at every collision, and then either leaves or takes this step, on 15 sites a nm².", "collisions_per_site_and_s_at_10_Pa": [10000.0, 9300.0, 8600.0], "log10_chance_per_collision": {"rev-vdW-DF2": [-5.0, -4.6, -4.3], "r²SCAN+rVV10": [-4.5, -4.2, -3.9], "optB88-vdW": [-5.4, -4.9, -4.5], "RPBE": [-13.3, -11.4, -10.1], "range": [8.8, 7.2, 6.2], "range_without_RPBE": [0.9, 0.7, 0.6]}}}, "in_rev-vdW-DF2": {"apart": {"Si2H6*": "no bond to the slab", "SiH3*": "Si to 1 Si"}, "along_the_path": {"before": {"eV_against_the_top_on_the_structures_mesh": -0.6, "parting_Si1–Si5_Å": 2.35, "bonded": "no bond to the slab"}, "top": {"eV_against_the_top_on_the_structures_mesh": 0.0, "parting_Si1–Si5_Å": 2.57, "bonded": "Si to 1 Si (×2)"}, "after": {"eV_against_the_top_on_the_structures_mesh": -0.46, "parting_Si1–Si5_Å": 3.24, "bonded": "Si to 1 Si (×2)"}}, "at_the_top": {"bonds_to_the_slab_Å": {"Si1–Si(s)": [2.55], "Si5–Si(s)": [2.84]}, "own_bonds_Å": {"Si1–H2": 1.5, "Si1–H3": 1.51, "Si1–H4": 1.5, "Si1–Si5": 2.57, "Si5–H6": 1.49, "Si5–H7": 1.49, "Si5–H8": 1.5}, "bader_charge_e": 0.04, "bader_charges_e": {"Si1": 1.88, "H2": -0.63, "H3": -0.62, "H4": -0.63, "Si5": 1.95, "H6": -0.64, "H7": -0.64, "H8": -0.63}, "work_function_eV": {"clean": 4.63, "with_it": 4.42}, "largest_move_of_a_slab_atom_Å": 0.18, "wavenumbers_cm-1": "175i 47 50 70 110 194 244 304 405 421 450 499 747 805 840 867 919 927 1999 2086 2102 2117 2141 2151", "structure_Å": "Si1 0.00 0.00 2.37; H2 -0.84 -0.62 3.44; H3 -0.91 0.99 1.68; H4 1.16 0.75 2.93; Si5 1.45 -2.12 2.41; H6 0.79 -3.46 2.31; H7 2.85 -2.08 1.88; H8 1.52 -1.77 3.86; Si(s) 0.44 -0.94 0.04"}}, "notes": ["Si2H6* is taken as it lands from the gas, with no full bond from its Si to the slab. A form with one may be much lower, and may be the one in which it lands on another face.", "In RPBE the reactant lies above the free molecule at this structure, so that method's rates here mean little."], "run_times": ["a search for a fragment's poses with the learned potential PET-MAD (92 atoms): 310 s on 16 vCPUs (AMD EPYC).", "a search for a step's saddles with the learned potential PET-MAD (92 atoms): 1,187 s on 16 vCPUs (AMD EPYC).", "rev-vdW-DF2 search for a saddle and its ends in our DFT code, with the learned potential PET-MAD choosing the steps, 2 runs (92 atoms): 386 to 2,229 s each on 16 vCPUs (AMD EPYC).", "rev-vdW-DF2 relaxation of a slab in our DFT code (84 atoms): 26 s on 16 vCPUs (AMD EPYC).", "rev-vdW-DF2 single point on a slab in our DFT code, with a search for lower electronic states, 3 runs (84 to 92 atoms): 16 to 312 s each on 16 vCPUs (AMD EPYC).", "r²SCAN+rVV10 single point on a slab in our DFT code, with a search for lower electronic states, 2 runs (84 to 92 atoms): 82 to 113 s each on 16 vCPUs (AMD EPYC).", "optB88-vdW single point on a slab in our DFT code, with a search for lower electronic states, 2 runs (84 to 92 atoms): 29 to 56 s each on 16 vCPUs (AMD EPYC).", "RPBE single point on a slab in our DFT code, with a search for lower electronic states, 2 runs (84 to 92 atoms): 19 to 48 s each on 16 vCPUs (AMD EPYC).", "searches for saddles and their ends with a learned potential, and not DFT (92 atoms): 27 s on one shared H100.", "rev-vdW-DF2 force constants of an adsorbate by finite differences in our DFT code, 2 runs (92 atoms): 288 to 364 s each on 16 vCPUs (AMD EPYC)."]}